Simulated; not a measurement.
{"formula": "C14H10O10", "space_group": "P-1", "property": "orbital make-up of the electronic states", "method": {"name": "r²SCAN+rVV10, with Löwdin's projections of the states", "program": "our DFT code", "known_error": "In our tests on 61 crystals, our DFT code and VASP agreed within 0.05 eV on a centre and 1 point on a share nine times in ten, but another choice of orbitals often changes a share by 10 to 60% of itself, and typically moves a centre by 0.1 eV, or by 0.3 for an early metal's d and 0.7 for a metal's p."}, "notes": ["Our DFT code projects the states on free atoms' orbitals, made orthogonal by Löwdin's method, and our own script averages over energy, so counts and shares are approximate.", "A shell's centre is the mean energy of the middle 80% of its filled states, over all its element's atoms, and its marks are the means around their 10% and 90% points. Its count includes its share of the bonds, so a formally empty shell has one too.", "Energies are from the valence-band top, and states are counted down to −12 eV. A shell may have gaps between its marks, so its centre is a mean and needn't be a level. Weight in a distant band can pull a mark far out, and the centre too.", "The shares of the highest filled and the lowest empty state are means over any states that are degenerate with them. Those within 0.3 eV can differ, since a flatter band nearby can outweigh that state.", "The rest of the states lies in shells that aren't named, such as most elements' outer s, or in no orbital, as between the atoms.", "The remaining notes are on the crystal's structure and ground state.", "In a crystal of molecules, the gap in r²SCAN+rVV10 was typically 35 to 45% narrower than by G₀W₀ in our tests."], "caution": "Some of these results are doubtful; see the notes after them.", "values": {"filled_shells": {"C 2p": {"electrons_per_atom": 2.3, "centre_eV": -5.79, "lower_mark_eV": -9.7, "upper_mark_eV": -1.2}, "H 1s": {"electrons_per_atom": 0.4, "centre_eV": -7.75, "lower_mark_eV": -10.4, "upper_mark_eV": -4.5}, "O 2p": {"electrons_per_atom": 4.5, "centre_eV": -5.22, "lower_mark_eV": -9.3, "upper_mark_eV": -2.1}}, "shares_within_0.3_eV_of_the_valence_band_top_percent": {"C 2p": 66, "O 2p": 33, "the rest": 1}, "shares_within_0.3_eV_of_the_conduction_band_bottom_percent": {"C 2p": 72, "O 2p": 24, "the rest": 3}, "shares_of_the_highest_filled_state_percent": {"C 2p": 66, "O 2p": 32, "the rest": 2}, "shares_of_the_lowest_empty_state_percent": {"C 2p": 72, "O 2p": 25, "the rest": 3}}, "structure": {"cell": {"a": 4.589, "b": 7.518, "c": 9.138, "alpha": 101.46, "beta": 96.13, "gamma": 103.98}, "sites": [["C", "2i", 0.0451, 0.4734, 0.2847], ["C", "2i", 0.0592, 0.362, 0.7028], ["C", "2i", 0.0679, 0.6785, 0.8391], ["C", "2i", 0.2814, 0.3567, 0.8163], ["C", "2i", 0.286, 0.6683, 0.9537], ["C", "2i", 0.3923, 0.5071, 0.9417], ["C", "2i", 0.3948, 0.817, 0.0894], ["H", "2i", 0.0164, 0.1974, 0.1509], ["H", "2i", 0.2307, 0.7716, 0.4798], ["H", "2i", 0.2663, 0.1025, 0.4451], ["H", "2i", 0.3251, 0.3638, 0.3899], ["H", "2i", 0.4002, 0.0858, 0.2951], ["O", "2i", 0.0544, 0.7867, 0.4147], ["O", "2i", 0.2602, 0.4823, 0.3985], ["O", "2i", 0.305, 0.9585, 0.1187], ["O", "2i", 0.3875, 0.1996, 0.8024], ["O", "2i", 0.4242, 0.1682, 0.3974]], "relaxed_in": "r²SCAN+rVV10", "starting_structure": "a measured one from the Crystallography Open Database"}, "ground_state": {"method": "r²SCAN+rVV10", "program": "our DFT code", "energy_above_hull_meV_per_atom": 151, "magnetic_order": "none"}, "notes_on_the_results": {"notes": ["What a shell has below the lowest energy that is counted, as in the 2s bands of N, O and F, is left out, so its count can be short. That limit may run through a band here, so the marks and centres of H 1s may depend on it."]}, "run_times": {"this_property": ["Our DFT code, r²SCAN+rVV10 single point with density of states (34 atoms, 72 k-points, 728-point k-mesh for the density of states): 1.8 min on 16 vCPUs (Intel Xeon)."]}}